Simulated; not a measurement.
{"formula": "Ag4Al", "space_group": "I4/m", "property": "Bader charges", "method": {"name": "r²SCAN, with Bader's analysis of the density", "program": "our DFT code", "known_error": "In our tests on over 100 crystals, our DFT code's and VASP's mean charges of an element differed by 0.01 e in the median, and by about 0.3 e at most, in perchlorates, where our DFT code's match a calculation with all the electrons."}, "notes": ["A Bader charge is not an oxidation state: in a salt it's usually smaller, and in an alloy it also counts how the atoms share the space.", "Our own script averages the atoms' charges, and gives any maximum of the density on a bond between two like atoms of a non-metal or metalloid to those atoms.", "Electrons between the atoms, as in an electride, count as an atom's unless the density has a maximum there."], "values": {"mean_charges_e": {"Ag": -0.26, "Al": 1.02}, "mean_basin_volumes_Å3": {"Ag": 18.0, "Al": 11.9}}, "structure": {"cell": {"a": 6.389, "c": 4.11}, "sites": [["Ag", "8h", 0.2016, 0.3944, 0], ["Al", "2a", 0, 0, 0]], "relaxed_in": "r²SCAN", "starting_structure": "a calculated one from the Alexandria database"}, "ground_state": {"method": "r²SCAN", "program": "our DFT code", "energy_above_hull_meV_per_atom": 36, "magnetic_order": "none"}, "notes_on_the_results": {"notes": ["The remaining notes are on the crystal's structure and ground state.", "The crystal lies 36 meV per atom above another structure of this formula, one built by analogy with a form of Au₄Al, in space group P2_13."]}, "run_times": {"this_property": ["Our DFT code, r²SCAN single point with Bader charges (5 atoms, 1,215 k-points): 22 s on 4 vCPUs (Intel Xeon)."]}}